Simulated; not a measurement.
{"title": "On ScF₃(100) at its fivefold site, SiBr₄ hands one Br to one Sc atom, and leaves with one of the surface's halogen atoms", "sort": "barrier of a ligand exchange", "process": "A model of a step in thermal atomic layer etching. Materials and reagents are varied systematically, so this pair needn't be a known or workable etch.", "equation": "F* + SiBr₄ → Br* + SiFBr₃", "notation": "A star marks what is bound to the surface. Each gas is the one written molecule, though some would condense or form dimers, as those of Al and Ga do strongly.", "surface": "ScF₃(100) at its fivefold site. The reacting atom is one of the top Sc atoms, chosen for its low coordination. It starts with 5 F as neighbours, of which no F is terminal. Only paths that hand the ligand to that atom were searched.", "series": [{"series": "On fluorides and fluorinated surfaces, SiBr₄ hands one Br to a metal atom, and leaves with one of the surface's halogen atoms", "what_changes": "the surface", "here": "ScF₃(100) at its fivefold site"}, {"series": "On ScF₃(100) at its fivefold site, a reagent hands one Br to one Sc atom, and leaves with one of the surface's halogen atoms", "what_changes": "the reagent", "here": "SiBr₄"}, {"series": "On ScF₃(100) at its fivefold site, SiL₄ hands one L to one Sc atom, and leaves with one of the surface's halogen atoms", "what_changes": "the ligand L", "here": "Br"}], "method": {"slab": "The slab was cut from the crystal, at r²SCAN+rVV10's lattice, as a stoichiometric and nonpolar one whose ending the learned potential PET-MAD chose. Both its sides were relaxed in r²SCAN+rVV10 before its lowest atoms were held. For this record DFT relaxed all but the 35 held atoms of the slab's 120 (Sc₃₀F₉₀), in a periodic cell of 12.72 by 12.72 Å at 90° (1.62 nm²) that is 30 Å high.", "dft": "Plane-wave PAW DFT, with a cutoff of 570 eV (around which the plane waves fade out), the Γ point alone, Gaussian smearing of 0.02 eV and a dipole correction. Each gas is one molecule in a box, at the same cutoff. Structures were converged on r²SCAN+rVV10's own forces, to 0.03 eV/Å unless a doubt says otherwise, by our optimiser, in which a learned potential only chooses the next point. Each energy is then a single point with a search for lower electronic states, magnetic ones included. The values in HSE06-D3(BJ), rev-vdW-DF2, RPBE and ωB97M-V are such single points on r²SCAN+rVV10's structures, and not those methods' own minima or saddles. RPBE has no dispersion term, so can put a state that dispersion binds, as it does a large adsorbed molecule, far too high.", "search": "Paths were searched with the potential PET-MAD (PET-MAD-S 1.6, learned from r²SCAN without spin), with D3(BJ) added. From 64 choices of reacting atoms it relaxed 206 poses with the bonds half made, tried to climb from 36 of them to saddles, and drove the bonds from 20 other starts, and found 32 paths, repeats included. The choices were of these sorts: Si goes to a bridging F of the same Sc atom; Si goes to a terminal F that isn't bonded to that Sc atom. 3 of the lowest paths were then tried in DFT. Each saddle has a negative curvature in DFT, and was followed down on both sides. A lower path, or another reaction altogether, may exist. Any barrier between the gas and the path's start wasn't searched for in DFT. Where a path's products lie above its saddle, it was ranked mostly by their energy in the potential. The chosen path began with the reagent's centre already on the anion, so DFT also sought the way there, by drawing that bond apart. The given path starts with the steps that it found. The potential also searched for deeper bound states, from about 30 starts in which the ligand had already passed.", "zero_point_terms": "They are harmonic, from the vibrations of 13 atoms at and around the reacting bonds, with all the others held.", "warnings": "The optimiser's points go through the program's interface for dynamics, which can warn of a trajectory's energy whenever the search jumps to an unrelated structure. A real change of electronic state at a given structure shows against its single point, and is then listed as a doubt."}, "known_errors": ["This sort missed our check against the temperatures at which chlorosilanes begin to exchange Cl for F on fluoride powders, which tests only an order. Over 14 cases, the path's highest point over the free reagent in r²SCAN+rVV10 put 16 of 22 like pairs (73%) in the measured order, where the mark was 75% and chance gives 50%. No other reagent or sort of surface was tested. Si(CH₃)₄, which doesn't react, lay above SiCl₄ on 5 of the 5 fluorides that have both values, where the mark was 5 of 6. No single step's measured barrier was found.", "A search with twice the effort and another seed led DFT to a highest saddle or a product over 0.1 eV lower in 8 of 28 repeated cases (by up to 1.19 eV), and to another sort of outcome in 3. On bare oxides alone, it found a lower one in 4 of 7. A finer k-mesh changed 14 cases' energies by 0.003 eV on average (0.4% of their mean size), and by at most 0.01.", "Molecules and crystals passed our check of the changes between like cases, against measured or tabulated enthalpies, which include the vibrations that these energies lack. r²SCAN+rVV10's mean errors, with their shares of the enthalpies' mean size, were 0.17 eV (5%) for 19 sublimations of halides, 0.10 eV (9%) for 13 gaseous dimers and adducts, 0.31 eV (33%) for 9 gas reactions that each exchange two to four F for Cl (half of it from InF₃ alone) and 0.33 eV (35%) for 4 reactions that form gaseous acetylacetonates. In the first two groups its values mostly lie above the enthalpies. On r²SCAN+rVV10's structures the four shares were 4, 8, 50 and 52% in HSE06-D3(BJ); 11, 10, 39 and 46% in rev-vdW-DF2; 43, 42, 41 and 53% in RPBE; 4, 5, 35 and 24% in ωB97M-V.", "Energies are electronic ones, extrapolated to no smearing, with no zero-point, thermal or entropy terms and no spin–orbit coupling. They hold for this slab and coverage, and the slab's size wasn't varied for this case."], "reacting_bonds": {"site_and_mechanism": "Si goes to a terminal F that isn't bonded to that Sc atom", "bonds_to_form": ["Br122–Sc23", "Si121–F112"], "bonds_to_break": ["Si121–Br122"]}, "outcome": "Two saddles were found on the path. This path's largest rise is from the path's end to the products apart. Off this path, a larger rise is the leaving molecule's desorption (with any later settling of the surface), after the exchange, from the most strongly bound state that a separate search found.", "values": [{"quantity": "barrier", "definition": "The energy of saddle 1 less that of the adsorbed complex. It's the path's largest rise from a minimum to a later saddle. The path itself starts 0.14 eV above the latter, and no barrier between those two was calculated. Each method takes its own largest such value, among the sound states that it calculated, so in RPBE it's from the adsorbed complex to saddle 2.", "eV": {"r²SCAN+rVV10": 0.23, "HSE06-D3(BJ)": 0.29, "rev-vdW-DF2": 0.26, "RPBE": 0.6, "ωB97M-V": 0.2}, "agreement": "The slab's 4 methods with dispersion span 0.09 eV, or 39% of r²SCAN+rVV10's value.", "zero_point_term_to_add_eV": {"r²SCAN+rVV10": 0.0}}, {"quantity": "saddle's energy from the gas", "definition": "The energy of saddle 1 less that of the reactants apart. It's negative where the saddle lies below the gas's level. Each method takes its own largest such value, among the sound states that it calculated, so in RPBE it's from the reactants apart to saddle 2.", "eV": {"r²SCAN+rVV10": -0.49, "HSE06-D3(BJ)": -0.5, "rev-vdW-DF2": -0.29, "RPBE": 0.89, "ωB97M-V": -0.52}, "agreement": "The slab's 4 methods with dispersion agree on the sign, and span 0.23 eV, or 47% of r²SCAN+rVV10's value. RPBE, without dispersion, has the opposite sign to r²SCAN+rVV10.", "zero_point_term_to_add_eV": {"r²SCAN+rVV10": 0.01}}, {"quantity": "reverse barrier", "definition": "The energy of saddle 1 less that of the path's end. It's the largest such rise on the way back from the path's end. Each method takes its own largest such value, among the sound states that it calculated, so in RPBE it's from the path's end to saddle 2.", "eV": {"r²SCAN+rVV10": 0.5, "HSE06-D3(BJ)": 0.45, "rev-vdW-DF2": 0.36, "RPBE": 0.45, "ωB97M-V": 0.5}, "agreement": "The slab's 4 methods with dispersion span 0.14 eV, or 28% of r²SCAN+rVV10's value.", "zero_point_term_to_add_eV": {"r²SCAN+rVV10": -0.03}}, {"quantity": "largest rise", "definition": "Each method's own largest rise from one state to a later one, between the reactants and the products, among the path's states that it calculated. In r²SCAN+rVV10 it's from the path's end to the products apart.", "eV": {"r²SCAN+rVV10": 0.41, "HSE06-D3(BJ)": 0.47, "rev-vdW-DF2": 0.26, "RPBE": 0.89, "ωB97M-V": 0.4}, "agreement": "The slab's 4 methods with dispersion span 0.21 eV, or 51% of r²SCAN+rVV10's value.", "zero_point_term_to_add_eV": {"r²SCAN+rVV10": -0.01}}, {"quantity": "adsorption energy", "definition": "The energy of intermediate 2 less that of the reactants apart. It's negative where the gas binds. That state is a chemically bound adduct, with Si121–F112 formed. Only places near the reacting sites were searched.", "eV": {"r²SCAN+rVV10": -0.75, "HSE06-D3(BJ)": -0.69, "rev-vdW-DF2": -0.41, "RPBE": 0.85, "ωB97M-V": -0.76}, "agreement": "The slab's 4 methods with dispersion agree on the sign, and span 0.35 eV, or 47% of r²SCAN+rVV10's value. RPBE, without dispersion, has the opposite sign to r²SCAN+rVV10.", "zero_point_term_to_add_eV": {"r²SCAN+rVV10": 0.03}}, {"quantity": "reaction energy", "definition": "The energy of the products apart less that of the reactants apart. It's negative where the step releases energy. The surface after was relaxed from this path's end, and may not be in its lowest form.", "eV": {"r²SCAN+rVV10": -0.58, "HSE06-D3(BJ)": -0.48, "rev-vdW-DF2": -0.4, "RPBE": -0.17, "ωB97M-V": -0.62}, "agreement": "The slab's 4 methods with dispersion agree on the sign, and span 0.22 eV, or 38% of r²SCAN+rVV10's value. RPBE, without dispersion, has the same sign as r²SCAN+rVV10.", "zero_point_term_to_add_eV": {"r²SCAN+rVV10": 0.02}}, {"quantity": "reaction energy before anything leaves", "definition": "The energy of the path's end less that of the reactants apart.", "eV": {"r²SCAN+rVV10": -0.99, "HSE06-D3(BJ)": -0.95, "rev-vdW-DF2": -0.64, "RPBE": 0.44, "ωB97M-V": -1.02}, "agreement": "The slab's 4 methods with dispersion agree on the sign, and span 0.38 eV, or 38% of r²SCAN+rVV10's value. RPBE, without dispersion, has the opposite sign to r²SCAN+rVV10.", "zero_point_term_to_add_eV": {"r²SCAN+rVV10": 0.03}}, {"quantity": "desorption energy of what leaves", "definition": "The energy of the products apart less that of the path's end. It includes the surface's relaxation afterwards, and no barrier to it was searched for.", "eV": {"r²SCAN+rVV10": 0.41, "HSE06-D3(BJ)": 0.47, "rev-vdW-DF2": 0.24, "RPBE": -0.61, "ωB97M-V": 0.4}, "agreement": "The slab's 4 methods with dispersion agree on the sign, and span 0.23 eV, or 56% of r²SCAN+rVV10's value. RPBE, without dispersion, has the opposite sign to r²SCAN+rVV10.", "zero_point_term_to_add_eV": {"r²SCAN+rVV10": -0.01}}, {"quantity": "energy of the deepest bound state that a separate search found", "definition": "From the reactants apart. The potential proposed it, and DFT relaxed it. The way into it wasn't calculated. In it the exchange is done, and the molecule that is to leave is still adsorbed. It has the bonds Sc23–Br122 2.80, Sc24–Br122 2.69, Sc25–Br125 2.92, F112–Si121 1.58, Si121–Br123 2.16, Si121–Br124 2.18 and Si121–Br125 2.22 Å.", "eV": {"r²SCAN+rVV10": -1.4, "HSE06-D3(BJ)": -1.33, "rev-vdW-DF2": -1.02, "RPBE": 0.01, "ωB97M-V": -1.44}, "agreement": "The slab's 4 methods with dispersion agree on the sign, and span 0.42 eV, or 30% of r²SCAN+rVV10's value."}, {"quantity": "rise from that state", "definition": "The energy of the leaving gas and the surface after the step, less that state's. It is the leaving molecule's desorption (with any later settling of the surface), after the exchange, from the most strongly bound state that a separate search found. It matters only if the molecule reaches that state. The other values count from the path's own states.", "eV": {"r²SCAN+rVV10": 0.82, "HSE06-D3(BJ)": 0.85, "rev-vdW-DF2": 0.62, "RPBE": -0.18, "ωB97M-V": 0.82}, "agreement": "The slab's 4 methods with dispersion span 0.23 eV, or 28% of r²SCAN+rVV10's value. RPBE, without dispersion, has the opposite sign to r²SCAN+rVV10."}], "rate_constants": {"about": "log₁₀ of rates in s⁻¹ over one saddle at one site, by harmonic transition-state theory. Each takes its method's energies, and r²SCAN+rVV10's quantum vibrations of the atoms that the zero-point terms cover, with those under 50 cm⁻¹ raised to that. The spread is that of the methods with dispersion. It isn't the whole error, since tunnelling, other paths, anharmonic motion and the other atoms' entropy are left out. None is given where a barrier is too low for the theory, or from a molecule that the method binds by under 3kT. They haven't been checked against measurements, and aren't rates of growth or etching.", "tables": [{"of": "From the gas over saddle 1. It's for a free site and an ideal gas at 1 Torr, and holds while adsorbed molecules mostly desorb again. None is given where they would mostly fill the site. In RPBE another of the path's rises is larger, so there the step can be slower than this.", "rates": [{"celsius": 150, "log10_per_second": {"r²SCAN+rVV10": null, "HSE06-D3(BJ)": null, "rev-vdW-DF2": 2.5, "RPBE": -9.2, "ωB97M-V": null}}, {"celsius": 250, "log10_per_second": {"r²SCAN+rVV10": 4.0, "HSE06-D3(BJ)": 4.0, "rev-vdW-DF2": 2.0, "RPBE": -7.5, "ωB97M-V": 4.2}, "spread_in_decades": 2.2}, {"celsius": 350, "log10_per_second": {"r²SCAN+rVV10": 3.4, "HSE06-D3(BJ)": 3.4, "rev-vdW-DF2": 1.7, "RPBE": -6.2, "ωB97M-V": 3.6}, "spread_in_decades": 1.9}]}, {"of": "From the adsorbed complex over saddle 1. The molecule can desorb instead, so this doesn't rank gases by how readily they react. Another stretch of the step rises by more than this barrier, so the whole step can be slower.", "rates": [{"celsius": 150, "log10_per_second": {"r²SCAN+rVV10": 9.3, "HSE06-D3(BJ)": 8.6, "rev-vdW-DF2": 8.9, "RPBE": null, "ωB97M-V": 9.6}, "spread_in_decades": 1.0}, {"celsius": 250, "log10_per_second": {"r²SCAN+rVV10": 9.8, "HSE06-D3(BJ)": 9.2, "rev-vdW-DF2": 9.5, "RPBE": null, "ωB97M-V": 10.0}, "spread_in_decades": 0.8}, {"celsius": 350, "log10_per_second": {"r²SCAN+rVV10": 10.1, "HSE06-D3(BJ)": 9.6, "rev-vdW-DF2": 9.9, "RPBE": null, "ωB97M-V": 10.3}, "spread_in_decades": 0.7}]}, {"of": "Backwards from the path's end over saddle 1. The molecule can desorb instead, so this doesn't rank gases by how readily they react.", "rates": [{"celsius": 150, "log10_per_second": {"r²SCAN+rVV10": 6.6, "HSE06-D3(BJ)": 7.2, "rev-vdW-DF2": 8.3, "RPBE": null, "ωB97M-V": 6.6}, "spread_in_decades": 1.7}, {"celsius": 250, "log10_per_second": {"r²SCAN+rVV10": 7.7, "HSE06-D3(BJ)": 8.2, "rev-vdW-DF2": 9.1, "RPBE": null, "ωB97M-V": 7.7}, "spread_in_decades": 1.4}, {"celsius": 350, "log10_per_second": {"r²SCAN+rVV10": 8.5, "HSE06-D3(BJ)": 8.8, "rev-vdW-DF2": 9.6, "RPBE": null, "ωB97M-V": 8.5}, "spread_in_decades": 1.1}]}]}, "notes": ["Where two minima follow each other on the path, the saddle between them wasn't located. They can differ in conformation or in bonding."], "states": {"about": "All of these are r²SCAN+rVV10's, unless a key names another method. An atom's number is its place in the cell, and a bonded neighbour is any atom within about 1.3 times the sum of the covalent radii, which at a saddle can be a mere contact. Energies count from the surface before the step, with any arriving gas far away. An imaginary wavenumber is from DFT's curvature along a direction that the optimiser's model gave, so its size is a lower limit. A slab's gap and edges are those of the whole thin slab at its k-points, surface states and underside included, so they aren't the material's own. Where a molecule has no bound empty level, its LUMO is a state of its box. The dipole is the whole cell's, and is positive where its positive end is on top. A bond is called parted once it's over a fifth longer than at first, so its atoms can still be bonded neighbours.", "in_order": [{"state": "the surface before the step", "is": "a minimum", "bonded_neighbours_Å": {"Sc23": "F70 1.92, F97 1.98, F98 1.99, F99 1.99, F92 1.99", "F112": "Sc24 1.83"}, "bader_charges_e": {"Sc23": 2.27, "F112": -0.69}, "gap_eV": {"r²SCAN+rVV10": 5.96, "HSE06-D3(BJ)": 7.66}, "band_edges_from_the_vacuum_eV": {"r²SCAN+rVV10": {"highest_filled": -10.08, "lowest_empty": -4.12}, "HSE06-D3(BJ)": {"highest_filled": -11.18, "lowest_empty": -3.52}}, "dipole_e_Å": 0.01}, {"state": "the arriving gas", "is": "a molecule of SiBr₄", "lengths_Å": {"Si121–Br122": 2.19}, "bonded_neighbours_Å": {"Si121": "Br124 2.19, Br123 2.19, Br122 2.19, Br125 2.19", "Br122": "Si121 2.19"}, "bader_charges_e": {"Si121": 2.72, "Br122": -0.68}, "homo_lumo_gap_eV": {"r²SCAN+rVV10": 5.37, "HSE06-D3(BJ)": 6.11}}, {"state": "the adsorbed complex", "is": "a minimum off the path, the lowest that was found with the gas whole (but for the path's own adduct), which may lie at another site", "energy_eV": -0.72, "lengths_Å": {"Si121–Br122": 2.18, "Br124–Sc23": 2.91, "Br124–F115": 3.09}, "bonded_neighbours_Å": {"Sc23": "F70 1.96, F97 2.00, F99 2.00, F92 2.01, F98 2.01, Br124 2.91", "F115": "Sc30 1.84", "Si121": "Br122 2.18, Br125 2.18, Br123 2.18, Br124 2.25", "Br122": "Si121 2.18", "Br124": "Si121 2.25, Sc23 2.91"}, "bader_charges_e": {"Sc23": 2.25, "F115": -0.7, "Si121": 2.71, "Br122": -0.65, "Br124": -0.65, "sum over the atoms from the gas": 0.09}, "gap_eV": {"r²SCAN+rVV10": 4.35, "HSE06-D3(BJ)": 5.52}, "dipole_e_Å": 0.49, "other_bonds_since_the_reactants": "Sc23–Br124 formed"}, {"state": "the path's start", "is": "a minimum", "energy_eV": -0.58, "lengths_Å": {"Br122–Sc23": 3.14, "Si121–F112": 3.21, "Si121–Br122": 2.24}, "other_bonds_since_the_reactants": "Sc27–Br124 formed"}, {"state": "saddle 1", "is": "a saddle", "energy_eV": -0.49, "lengths_Å": {"Br122–Sc23": 3.0, "Si121–F112": 2.35, "Si121–Br122": 2.27}, "angles_deg": {"Si121–Br122–Sc23": 131, "Br122–Si121–F112": 80}, "imaginary_wavenumber_per_cm": 70, "bonded_neighbours_Å": {"Sc23": "F70 1.94, F98 1.99, F92 2.00, F97 2.00, F99 2.01, Br122 3.00", "F112": "Sc24 1.91", "Si121": "Br125 2.19, Br123 2.21, Br122 2.27, Br124 2.28", "Br122": "Si121 2.27, Sc23 3.00"}, "bader_charges_e": {"Sc23": 2.26, "F112": -0.76, "Si121": 2.68, "Br122": -0.64}, "gap_eV": {"r²SCAN+rVV10": 3.88, "HSE06-D3(BJ)": 4.69}, "dipole_e_Å": 0.38, "other_bonds_since_the_reactants": "Sc27–Br124 formed"}, {"state": "intermediate 1", "is": "a minimum", "energy_eV": -0.69, "lengths_Å": {"Br122–Sc23": 2.84, "Si121–F112": 1.76, "Si121–Br122": 2.37}, "other_bonds_since_the_reactants": "Sc27–Br124 formed"}, {"state": "intermediate 2", "is": "a minimum", "energy_eV": -0.75, "lengths_Å": {"Br122–Sc23": 2.83, "Si121–F112": 1.69, "Si121–Br122": 2.47}, "bonded_neighbours_Å": {"Sc23": "F70 1.98, F92 2.00, F97 2.00, F98 2.01, F99 2.06, Br122 2.83", "F112": "Si121 1.69, Sc24 2.10", "Si121": "F112 1.69, Br125 2.18, Br123 2.21, Br124 2.46, Br122 2.47", "Br122": "Si121 2.47, Sc23 2.83"}, "bader_charges_e": {"Sc23": 2.25, "F112": -0.88, "Si121": 2.74, "Br122": -0.63}, "gap_eV": {"r²SCAN+rVV10": 3.78, "HSE06-D3(BJ)": 4.79}, "dipole_e_Å": 0.34, "other_bonds_since_the_reactants": "Sc27–Br124 formed"}, {"state": "saddle 2", "is": "a saddle", "energy_eV": -0.69, "lengths_Å": {"Br122–Sc23": 2.68, "Si121–F112": 1.66, "Si121–Br122": 2.86}, "angles_deg": {"Si121–Br122–Sc23": 110, "Br122–Si121–F112": 74}, "imaginary_wavenumber_per_cm": 89, "bonded_neighbours_Å": {"Sc23": "F92 2.01, F97 2.01, F70 2.02, F98 2.03, F99 2.08, Br122 2.68", "F112": "Si121 1.66, Sc24 2.13", "Si121": "F112 1.66, Br125 2.17, Br123 2.18, Br124 2.33, Br122 2.86", "Br122": "Sc23 2.68, Si121 2.86"}, "bader_charges_e": {"Sc23": 2.24, "F112": -0.89, "Si121": 2.79, "Br122": -0.62}, "gap_eV": {"r²SCAN+rVV10": 3.62, "HSE06-D3(BJ)": 4.67}, "dipole_e_Å": 0.44, "other_bonds_since_the_reactants": "Sc27–Br124 formed"}, {"state": "the path's end", "is": "a minimum", "energy_eV": -0.99, "lengths_Å": {"Br122–Sc23": 2.51, "Si121–F112": 1.64, "Si121–Br122": 4.09}, "bonded_neighbours_Å": {"Sc23": "F97 2.02, F92 2.04, F98 2.04, F70 2.07, F99 2.11, Br122 2.51", "F112": "Si121 1.64, Sc24 2.22", "Si121": "F112 1.64, Br123 2.14, Br125 2.16, Br124 2.20", "Br122": "Sc23 2.51"}, "bader_charges_e": {"Sc23": 2.2, "F112": -0.88, "Si121": 2.9, "Br122": -0.67}, "gap_eV": {"r²SCAN+rVV10": 3.06, "HSE06-D3(BJ)": 4.21}, "dipole_e_Å": 0.58, "other_bonds_since_the_reactants": "Sc24–F112 parted"}, {"state": "the surface after the step", "is": "a minimum", "lengths_Å": {"Br122–Sc23": 2.81}, "bonded_neighbours_Å": {"Sc23": "F70 1.98, F98 1.99, F92 2.00, F97 2.04, F99 2.08, Br122 2.81", "Br122": "Sc24 2.67, Sc23 2.81"}, "bader_charges_e": {"Sc23": 2.25, "Br122": -0.67}, "gap_eV": {"r²SCAN+rVV10": 4.33, "HSE06-D3(BJ)": 5.55}, "band_edges_from_the_vacuum_eV": {"r²SCAN+rVV10": {"highest_filled": -8.26, "lowest_empty": -3.93}, "HSE06-D3(BJ)": {"highest_filled": -8.85, "lowest_empty": -3.3}}, "dipole_e_Å": 0.18, "other_bonds_since_the_reactants": "Sc24–Br122 formed"}, {"state": "the leaving gas", "is": "a molecule of SiBr₃F", "lengths_Å": {"Si121–F112": 1.58}, "bonded_neighbours_Å": {"F112": "Si121 1.58", "Si121": "F112 1.58, Br123 2.18, Br125 2.18, Br124 2.18"}, "bader_charges_e": {"F112": -0.86, "Si121": 2.94}, "homo_lumo_gap_eV": {"r²SCAN+rVV10": 5.86, "HSE06-D3(BJ)": 6.57}}]}, "structures": {"about": "Positions in Å of the reacting groups and the atoms that hold them, with the vacuum along +z. The minima and saddles are r²SCAN+rVV10's. The slab is periodic in its plane, so two bonded atoms may be printed a cell apart.", "the path's start": "Sc23 8.89 1.26 15.93; Sc24 7.64 -2.55 16.30; Sc27 3.85 -1.25 15.94; F70 8.98 1.43 14.01; F92 10.76 0.62 16.19; F97 9.52 3.11 16.35; F98 7.01 1.92 16.00; F99 8.29 -0.64 15.92; F112 7.50 -2.29 18.12; Si121 6.36 -0.01 20.07; Br122 8.09 0.84 18.95; Br123 5.56 1.59 21.31; Br124 4.64 -0.88 18.94; Br125 7.15 -1.60 21.34", "saddle 1": "Sc23 8.90 1.24 15.94; Sc24 7.64 -2.54 16.19; Sc27 3.86 -1.26 15.93; F70 9.00 1.46 14.01; F92 10.78 0.61 16.17; F97 9.52 3.10 16.35; F98 7.02 1.90 15.98; F99 8.32 -0.68 15.75; F112 7.34 -1.98 17.99; Si121 6.60 -0.60 19.74; Br122 8.18 0.73 18.81; Br123 5.84 0.80 21.27; Br124 4.61 -1.16 18.79; Br125 7.47 -2.26 20.88", "saddle 2": "Sc23 8.91 1.20 16.06; Sc24 7.65 -2.58 15.99; Sc27 3.84 -1.28 15.97; F70 8.82 1.43 14.06; F92 10.83 0.60 15.89; F97 9.53 3.10 16.27; F98 7.00 1.84 16.25; F99 8.27 -0.74 15.64; F112 7.25 -1.89 17.97; Si121 6.54 -1.05 19.21; Br122 8.98 0.33 18.59; Br123 5.77 0.97 19.46; Br124 4.51 -2.10 18.75; Br125 7.31 -1.97 21.01", "the path's end": "Sc23 8.96 1.24 16.09; Sc24 7.65 -2.55 16.10; Sc27 3.80 -1.28 15.91; F70 8.80 1.37 14.03; F92 10.86 0.60 15.73; F97 9.53 3.18 16.09; F98 7.01 1.84 16.18; F99 8.26 -0.72 15.81; F112 7.24 -2.05 18.22; Si121 6.19 -1.72 19.44; Br122 9.30 0.79 18.53; Br123 5.84 0.39 19.57; Br124 4.34 -2.75 18.83; Br125 7.08 -2.64 21.18", "the deeper bound state": "Sc23 8.83 1.09 15.91; Sc24 7.68 -2.41 16.09; Sc25 6.41 -6.27 15.93; F70 8.90 1.55 13.99; F92 10.75 0.52 15.98; F97 9.49 2.99 16.29; F98 6.98 1.81 16.13; F99 8.20 -0.72 15.11; F112 8.96 -4.93 18.39; Si121 7.95 -5.37 19.52; Br122 8.33 -0.67 18.03; Br123 9.04 -6.08 21.25; Br124 6.71 -3.63 19.98; Br125 6.63 -6.99 18.75"}, "run_times": ["search for a molecule's low forms with the learned potential OrbMol-v2, 2 runs (5 atoms): 10 to 11 s each on 8 vCPUs (AMD EPYC, Intel Xeon).", "search for the step's paths with the learned potential PET-MAD and D3(BJ) (125 atoms): 9,007 s on 16 vCPUs (AMD EPYC).", "r²SCAN+rVV10 relaxation, with the learned potential PET-MAD choosing the steps, 13 runs (120 to 125 atoms): 62 to 189 s each on 16 vCPUs (AMD EPYC, Intel Xeon).", "r²SCAN+rVV10 single point, with a search for lower electronic states, 19 runs (120 to 125 atoms): 87 to 730 s each on 16 vCPUs (AMD EPYC, Intel Xeon, Intel Xeon 6975P-C, Intel Xeon Platinum 8375C).", "r²SCAN+rVV10 relaxation of a molecule in the DFT code, with the learned potential PET-MAD choosing the steps, 3 runs (5 atoms): 20 to 27 s each on 8 vCPUs (AMD EPYC, Intel Xeon).", "r²SCAN+rVV10 single point of a molecule in the DFT code, with a search for lower electronic states, 5 runs (5 atoms): 25 to 41 s each on 8 vCPUs (AMD EPYC, Intel Xeon).", "r²SCAN+rVV10 search for saddles and their ends in the DFT code, with the learned potential PET-MAD choosing the steps, 2 runs (125 atoms): 589 to 680 s each on 16 vCPUs (AMD EPYC, Intel Xeon).", "rev-vdW-DF2 single point of a molecule in the DFT code, with a search for lower electronic states, 4 runs (5 atoms): 20 to 42 s each on 8 vCPUs (AMD EPYC, Intel Xeon).", "RPBE single point of a molecule in the DFT code, with a search for lower electronic states, 4 runs (5 atoms): 8 to 19 s each on 8 vCPUs (AMD EPYC, Intel Xeon).", "HSE06-D3(BJ) single point of a molecule in the DFT code, with a search for lower electronic states, 2 runs (5 atoms): 17 to 27 s each on 8 vCPUs (AMD EPYC, Intel Xeon).", "ωB97M-V single point of a molecule in the DFT code, with a search for lower electronic states, 2 runs (5 atoms): 73 to 99 s each on 8 vCPUs (AMD EPYC, Intel Xeon).", "rev-vdW-DF2 single point, with a search for lower electronic states, 4 runs (120 to 125 atoms): 55 to 178 s each on 16 vCPUs (AMD EPYC, Intel Xeon).", "RPBE single point, with a search for lower electronic states, 4 runs (120 to 125 atoms): 38 to 126 s each on 16 vCPUs (AMD EPYC, Intel Xeon).", "HSE06-D3(BJ) single point, with a search for lower electronic states, 2 runs (120 atoms): 806 to 1,115 s each on 16 vCPUs (Intel Xeon).", "ωB97M-V single point, with a search for lower electronic states, 2 runs (120 atoms): 1,842 to 3,091 s each on 16 vCPUs (AMD EPYC, Intel Xeon).", "rev-vdW-DF2 single points on 6 structures in the DFT code, with a search for lower electronic states (125 atoms): 522 s on 16 vCPUs (AMD EPYC).", "RPBE single points on 6 structures in the DFT code, with a search for lower electronic states (125 atoms): 420 s on 16 vCPUs (Intel Xeon).", "HSE06-D3(BJ) single points on 6 structures in the DFT code, with a search for lower electronic states (125 atoms): 149 s on one H100.", "ωB97M-V single points on 6 structures in the DFT code, with a search for lower electronic states (125 atoms): 292 s on one H100.", "r²SCAN+rVV10 force constants by finite differences in the DFT code, 7 runs (120 to 125 atoms): 832 to 1,902 s each on 16 vCPUs (AMD EPYC, Intel Xeon, Intel Xeon 6975P-C).", "r²SCAN+rVV10 force constants by finite differences in the DFT code, 2 runs (5 atoms): 92 to 205 s each on 8 vCPUs (AMD EPYC, Intel Xeon).", "search for bound states with the learned potential PET-MAD and D3(BJ) (125 atoms): 268 s on 16 vCPUs (Intel Xeon).", "HSE06-D3(BJ) single point, with a search for lower electronic states, 2 runs (120 to 125 atoms): 24 to 26 s each on one H100.", "ωB97M-V single point, with a search for lower electronic states (125 atoms): 52 s on one H100.", "ωB97M-V single point, with a search for lower electronic states (120 atoms): 54 s on one H200.", "search for low forms with the learned potential PET-MAD and D3(BJ) (120 atoms): 2,285 s on 16 vCPUs (AMD EPYC).", "r²SCAN+rVV10 relaxation of a molecule in the DFT code, with the learned potential OrbMol-v2 choosing the steps, 2 runs (5 atoms): 16 to 17 s each on 16 vCPUs (AMD EPYC).", "HSE06-D3(BJ) single point of a molecule in the DFT code, with a search for lower electronic states, 2 runs (5 atoms): 11 s each on one H200.", "ωB97M-V single point of a molecule in the DFT code, with a search for lower electronic states (5 atoms): 17 s on one H100.", "ωB97M-V single point of a molecule in the DFT code, with a search for lower electronic states (5 atoms): 17 s on one H200."]}